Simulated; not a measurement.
{"formula": "MgHgS2", "space_group": "Pmc2_1", "property": "elastic stiffness", "method": {"name": "r²SCAN, from the stresses under strains of about 1% with the atoms relaxed, at 0 K", "program": "dft", "known_error": "In our tests of r²SCAN on semiconductors and insulators without moments, the bulk modulus was typically 6% from the measured one (167 crystals), and the shear modulus 4%, mostly too high (57)."}, "notes": ["The constants are the independent ones, in Voigt's notation, with x along a and y in the plane of a and b.", "The first three moduli are a polycrystal's, as Hill's means of Reuss's and Voigt's bounds, and they give the sound speeds and the Debye temperature. The hydrostatic bulk modulus is a single crystal's, in the limit of zero pressure. The minimum conductivity is Cahill's estimate of what vibrations alone would carry in the same solid fully disordered, at high temperature, and isn't the crystal's.", "An elastically stable crystal can still have unstable vibrations.", "The values leave out spin–orbit coupling.", "The remaining notes are on the crystal's structure and ground state.", "The gap in r²SCAN is typically 20 to 30% too narrow, by our tests."], "values": {"bulk_modulus_GPa": 58.5, "shear_modulus_GPa": 17.3, "young_modulus_GPa": 47.3, "poisson_ratio": 0.37, "elastically_stable": true, "elastic_constants_GPa": {"C11": 84.0, "C12": 48.9, "C13": 43.0, "C22": 79.8, "C23": 41.9, "C33": 95.7, "C44": 15.4, "C55": 14.6, "C66": 16.4}, "density_g_per_cm3": 4.94, "hydrostatic_bulk_modulus_GPa": 58.5, "bulk_modulus_bounds_GPa": [58.5, 58.5], "shear_modulus_bounds_GPa": [16.9, 17.7], "universal_anisotropy_index": 0.21, "bulk_over_shear_modulus": 3.38, "young_moduli_along_x_y_z_GPa": [50.0, 47.5, 68.1], "linear_compressibilities_along_x_y_z_per_TPa": [5.52, 6.45, 5.15], "longitudinal_sound_speed_km_per_s": 4.06, "transverse_sound_speed_km_per_s": 1.87, "mean_sound_speed_km_per_s": 2.11, "debye_temperature_K": 217, "minimum_lattice_thermal_conductivity_W_per_m_K": 0.52}, "structure": {"cell": {"a": 4.113, "b": 7.057, "c": 6.689}, "sites": [["Mg", "2a", 0, 0.1691, 0], ["Hg", "2b", 0.5, 0.3271, 0.4958], ["S", "2a", 0, 0.1538, 0.6341], ["S", "2b", 0.5, 0.3259, 0.1121]], "relaxed_in": "r²SCAN", "starting_structure": "a calculated one from the Alexandria database"}, "ground_state": {"method": "r²SCAN", "program": "dft", "energy_above_hull_meV_per_atom": 35, "magnetic_order": "none"}, "run_times": {"this_property": ["r²SCAN relaxation in a fixed cell for the elastic constants, 3 runs (8 atoms, 90 k-points): from 13 s (4 steps) to 16 s (5 steps) on 16 vCPUs (AMD EPYC), summing to 45 s.", "r²SCAN relaxation in a fixed cell for the elastic constants, 4 runs (8 atoms, 90 k-points): from 21 s (3 steps) to 38 s (5 steps) on 4 vCPUs (AMD EPYC), summing to 2.1 min.", "Together these used 20 vCPU-minutes."]}}